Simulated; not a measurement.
{"formula": "HgCd2Te2Se", "space_group": "Cmc2_1", "property": "point defect", "of": {"defect": "Te on Se's site"}, "method": {"name": "HSE06 supercell at one k-point, with the atoms held where r²SCAN+rVV10 left them after a search in PBEsol, and corrected for its size", "program": "VASP 6.6.1, with our DFT code for the band gap and the permittivities, and pydefect 0.10.1 for the correction"}, "notes": ["Charges from +2 to −2 were calculated, in a supercell of 48 atoms whose images lie 10.8 Å apart. There, at one mean-value k-point, away from Γ, VASP relaxed 17 defect structures with PBEsol, and then, with r²SCAN+rVV10, the best at each charge that the defect held. A relaxation stops, often at its first step in the second functional, once it is predicted to gain under 4 meV more in the first or 8 meV in the second, and that gain is counted. One that runs out of steps may have up to 50 meV left. The size correction (after Kumagai and Oba) uses a static permittivity of 12.6 to 13.7 by axis.", "An electron that might trap itself beside it wasn't sought. Only the nearest neighbours are listed, so longer bonds may be left out.", "The remaining notes are on the crystal's structure and ground state.", "Without spin–orbit coupling, a narrow gap in r²SCAN+rVV10 of a compound of Sb, Te, Hg or Tl can be too wide as well as too narrow.", "With spin–orbit coupling a gap in r²SCAN+rVV10 is usually too narrow, so it needn't be nearer the real one than the gap without."], "structure": {"cell": {"a": 13.528, "b": 7.801, "c": 7.404}, "sites": [["Hg", "4a", 0, 0.1631, 0], ["Cd", "8b", 0.158, 0.3232, 0.4751], ["Te", "8b", 0.1656, 0.3336, 0.8561], ["Se", "4a", 0, 0.1575, 0.361]], "relaxed_in": "r²SCAN+rVV10", "starting_structure": "a calculated one from the Alexandria database"}, "values": {"host_band_gap_eV": 1.01, "stable_charges": [0], "transition_levels": []}, "ground_state": {"method": "r²SCAN+rVV10", "program": "our DFT code", "energy_above_hull_meV_per_atom": 35, "magnetic_order": "none"}, "notes_on_the_results": {"notes": ["VASP then ran HSE06 on one of the defect's structures and on the perfect cell, with the atoms held. Those are the states that were stable in r²SCAN or might become so, and the hybrid hasn't tested any other charge. The valence-band top is the perfect cell's highest level, moved by r²SCAN's step from its k-point to the true top, and the gap of 1.0 eV is HSE06's by our DFT code. These values leave out spin–orbit coupling, which narrows the ground state's gap by 0.19 eV.", "The defect is neutral at every Fermi level, with no level found in the gap. No positive state was found to be stable in the gap. No negative state was found to be stable in the gap.", "Counting from the valence-band top, the study from r²SCAN+rVV10's energies, in the same gap, has no level in the gap.", "At a charge of 0, it has 2 Cd at 2.78 Å and 2 Hg at 2.80 Å, where Se had 2 Cd at 2.64 Å and 2 Hg at 2.67 to 2.70 Å."], "on_the_method": {"known_error": "This sort of defect wasn't checked systematically, but donors' levels deeper than 0.1 eV were 0.3 eV from measured ones on average, and anion vacancies' 0.5 eV."}}, "run_times": {"this_property": ["Our DFT code, r²SCAN single point, 2 runs (12 atoms): 14 s (3×3×3 k-mesh) and 35 s (5×5×5 k-mesh) on 4 vCPUs (AMD EPYC).", "Our DFT code, r²SCAN single point with band energies (12 atoms, 72 k-points, bands at 76 k-points): 23 s on 16 vCPUs (AMD EPYC).", "Our DFT code, r²SCAN single point with band energies (12 atoms, 72 k-points, bands at 4 k-points): 23 s on 4 vCPUs (AMD EPYC).", "Our DFT code, HSE06 single point (12 atoms, 36 k-points): 2.3 min on 16 vCPUs (AMD EPYC).", "Our DFT code, r²SCAN single point with band energies (12 atoms, 60 k-points, bands at 4 k-points): 24 s on 4 vCPUs (AMD EPYC).", "Our DFT code, r²SCAN DFPT Γ-point phonons, permittivity and Born charges with their ground state (12 atoms, 5×5×5 k-mesh, further k-points of its own for the field's response): 3.7 min on 16 vCPUs (AMD EPYC).", "pydefect, finite-size charge corrections, 14 runs: 2 s each on 4 vCPUs (AMD EPYC), summing to 28 s.", "Its runs, timed or not, include those on the perfect crystal, and the semilocal search for the defect's structures."]}}